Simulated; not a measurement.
{"material": "Fm-3m Pt(111) on P2₁/c MoO₂(10-1)", "family": "joints between two conductors", "design": {"substrate": "MoO2", "film": "Pt", "fit": 1}, "method": "One abrupt interface between two stoichiometric slabs in vacuum, at 0 K, with the film strained to the substrate. Indices are on the axes of each space group's standard setting. Each crystal was relaxed beforehand in r²SCAN+rVV10 in VASP. The learned potential PET-MAD ranked its faces and endings, and with D3 chose the arrangement, and but for magnetic metals and some other magnets set the film's thinning and inner displacements and each slab's far face, which DFT holds as they are. r²SCAN+rVV10 in our DFT code (PAW, 480 eV, dipole correction) relaxed up to 6 Å on each side of the interface, and the same atoms of each slab alone, for up to three pairs of endings. The values are those of the pair with the highest work of separation less the cost of its two cuts, which is the potential's less what the bare slabs gain in DFT.", "check_against_measurements": {"summary": "The works were compared with published values for 30 pairs. The 6 pairs of solid elements, whose values rest on estimated surface energies, were 0.27 J/m² off (root mean square), but the 24 of a metal on a carbide, nitride or boride, mostly measured as liquid drops and then raised by 28% (the median by which the solid metals' calculated surface energies exceed their liquids' measured surface tensions), were 1.3 J/m² too high on average, and their differences hardly beat predicting none (1.15 against 1.26 J/m²). The work functions of 41 faces, nearly all of elements, were 0.31 eV off, and 0.11 eV too low on average. Works between other compounds, and the distance, are unchecked. About a fifth of the library was added after this comparison: most of its magnets, ordered alloys and semimetals, every crystal of over 24 atoms, and those with Pr, Nd or a noble gas.", "properties": {"work of separation": {"bar": "missed, with an error in a change of 1.18 J/m², against a bar of 0.45 and 1.44 for predicting no change", "least_change_taken_as_resolved": "1.45 J/m²"}, "contact potential": {"bar": "missed, with an error in a change of 0.41 eV, against a bar of 0.30 and 0.82 for predicting no change", "least_change_taken_as_resolved": "0.45 eV"}}}, "warnings": ["MoO₂ is taken to have no magnetic order, and so has no spin here, whether or not r²SCAN would give it a moment.", "Nothing tests how far the two crystals would react in time, or whether this interface could be grown. Other faces, endings or oxygen contents can give very different values."], "caution": "Some of these results are doubtful; see the notes after them.", "substrate": {"formula": "MoO2", "space_group": "P2_1/c", "lattice_lengths_A": [5.534, 4.865, 5.636], "face": "(10-1)", "cells_in_the_ending": 1, "outer_planes_before_relaxing": "O₂, Mo₂ at 1.1 Å, O₂ at 2.2 Å, O₂ at 2.5 Å (the cut goes through a plane of O₃, and leaves it partly filled, with O₂)", "on_the_relaxed_bare_face": "each element's outermost atom lies at a depth of 0.0 Å for O and 1.2 Å for Mo", "bare_work_function_eV": 4.81}, "film": {"formula": "Pt", "space_group": "Fm-3m", "lattice_lengths_A": [3.935, 3.935, 3.935], "face": "(111)", "cells_in_the_ending": 1, "outer_planes_before_relaxing": "Pt, Pt at 2.3 Å", "note": "The lattice lengths are the unstrained crystal's, and the bare levels the strained film's.", "bare_work_function_eV": 5.83}, "fit": "4 cells of Pt(111) on 1 of MoO₂(10-1), with [1-21] along [010], in 27.1 Å² and 54 atoms; the film is strained by +0.9% and +0.1% in the plane and −0.5% along its normal", "values": {"work_of_separation_J_per_m2": 2.02, "shortest_distance_across_A": 2.01, "contact_potential_eV": 1.03}, "standard_errors": {}, "definitions": {"work_of_separation_J_per_m2": "The energy to part the interface into two relaxed slabs, with the film still strained.", "shortest_distance_across_A": "The shortest distance between an atom of the substrate and one of the film.", "contact_potential_eV": "The film's work function less the substrate's, on the bare faces that join."}, "search": ["the learned potential PET-MAD, with D3's dispersion, relaxed 32 placings, and has a work of separation of 1.48 J/m² for this one", "MoO₂ ends, before relaxing and in one cell of its face, in O₂, Mo₂ at 1.1 Å, O₂ at 2.2 Å, O₂ at 2.5 Å (the cut goes through a plane of O₃, and leaves it partly filled, with O₂)"], "other_endings": [], "bonding": "shortest distance across 2.01 Å (Pt–O, the film's atom first); contacts within 1.17 times their covalent radii and 0.7 Å of both atoms' shortest: Pt–O 7.4 per nm² at 2.01–2.02 Å, Pt–Mo 7.4 per nm² at 2.53–2.62 Å", "structure": {"cell_A": [[4.865, 0.0, 0.0], [0.0, 5.569, 0.0], [0.0, 0.0, 38.4]], "symbols": "O O Mo Mo O O O O Mo Mo O O O O Mo Mo O O O O Mo Mo O O O O Mo Mo O O Pt Pt Pt Pt Pt Pt Pt Pt Pt Pt Pt Pt Pt Pt Pt Pt Pt Pt Pt Pt Pt Pt Pt Pt", "substrate_atoms": 30, "positions_from_the_learned_potential_A": [[2.5, 3.88, 6.75], [3.0, 1.2, 7.05], [2.45, 5.24, 8.07], [2.5, 2.65, 8.22], [1.34, 1.17, 8.95], [1.3, 3.98, 9.11], [3.79, 5.32, 9.37], [3.87, 2.63, 9.49], [0.01, 1.04, 10.48], [4.82, 4.14, 10.6], [0.97, 2.56, 11.46], [1.08, 5.42, 11.62], [3.49, 1.2, 11.8], [3.4, 4.05, 11.96], [2.39, 2.47, 12.86], [2.47, 0.0, 13.02], [1.42, 4.0, 13.84], [1.3, 1.28, 13.98], [3.74, 2.62, 14.28], [3.85, 5.48, 14.42], [0.06, 3.9, 15.27], [4.84, 1.44, 15.44], [1.07, 5.43, 16.19], [1.22, 2.7, 16.29], [3.62, 4.07, 16.79], [3.52, 1.33, 16.92], [2.38, 5.35, 17.71], [2.46, 2.88, 17.87], [1.27, 1.31, 18.39], [1.03, 4.1, 18.44], [0.1, 5.45, 31.65], [4.15, 4.05, 29.37], [0.9, 1.27, 27.14], [0.1, 5.45, 24.91], [4.13, 4.06, 22.64], [0.76, 4.08, 20.45], [0.1, 2.66, 31.65], [4.15, 1.27, 29.37], [0.9, 4.05, 27.14], [0.1, 2.66, 24.91], [4.17, 1.27, 22.6], [0.8, 1.28, 20.38], [2.53, 1.27, 31.65], [1.72, 5.44, 29.37], [3.34, 2.66, 27.14], [2.54, 1.27, 24.87], [1.72, 5.45, 22.64], [3.25, 5.44, 20.18], [2.53, 4.05, 31.65], [1.72, 2.66, 29.37], [3.34, 5.44, 27.14], [2.53, 4.05, 24.89], [1.71, 2.66, 22.64], [3.29, 2.66, 20.25]], "relaxed_positions_A": [[2.5, 3.88, 6.75], [3.0, 1.2, 7.05], [2.45, 5.24, 8.07], [2.5, 2.65, 8.22], [1.34, 1.17, 8.95], [1.3, 3.98, 9.11], [3.79, 5.32, 9.37], [3.87, 2.63, 9.49], [0.01, 1.04, 10.48], [4.82, 4.14, 10.6], [0.97, 2.56, 11.46], [1.08, 5.42, 11.62], [3.49, 1.2, 11.8], [3.4, 4.05, 11.96], [2.39, 2.47, 12.86], [2.47, 0.0, 13.02], [1.43, 4.0, 13.85], [1.31, 1.28, 14.0], [3.75, 2.63, 14.28], [3.87, 5.49, 14.41], [0.06, 3.92, 15.28], [4.84, 1.44, 15.45], [1.06, 5.44, 16.2], [1.23, 2.7, 16.3], [3.63, 4.08, 16.79], [3.52, 1.35, 16.9], [2.39, 5.36, 17.73], [2.47, 2.89, 17.86], [1.26, 1.32, 18.4], [1.03, 4.1, 18.45], [0.08, 5.45, 31.64], [4.13, 4.06, 29.36], [0.88, 1.27, 27.13], [0.07, 5.45, 24.91], [4.1, 4.07, 22.64], [0.75, 4.1, 20.43], [0.08, 2.67, 31.64], [4.13, 1.27, 29.36], [0.88, 4.06, 27.13], [0.07, 2.66, 24.91], [4.13, 1.28, 22.6], [0.8, 1.3, 20.37], [2.51, 1.28, 31.64], [1.69, 5.45, 29.36], [3.31, 2.67, 27.13], [2.51, 1.28, 24.88], [1.69, 5.46, 22.66], [3.22, 5.47, 20.21], [2.51, 4.06, 31.64], [1.69, 2.67, 29.36], [3.31, 5.45, 27.13], [2.5, 4.06, 24.9], [1.68, 2.67, 22.66], [3.24, 2.7, 20.26]], "largest_force_eV_per_A": 0.031}, "notes_on_the_results": {"warnings": ["Alone, the slab of MoO₂ has rearranged, moving an atom of O by 1.2 Å. Its bare levels are that slab's, and the work is measured against it."]}, "run_times": ["structure search with the learned potential PET-MAD and D3 (54 atoms): 159 s on 16 vCPUs (AMD EPYC).", "r²SCAN+rVV10 relaxation of a slab in our DFT code, 3 runs (24 to 54 atoms): 24 to 123 s each on 16 vCPUs (AMD EPYC, Intel Xeon).", "r²SCAN+rVV10 single point of a slab in our DFT code, 3 runs (24 to 54 atoms): 25 to 79 s each on 16 vCPUs (AMD EPYC, Intel Xeon)."]}